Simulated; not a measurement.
{"formula": "Li4Th3Si4", "space_group": "Immm", "property": "relaxed structure and formation energy", "method": {"name": "r²SCAN", "program": "our DFT code", "known_error": "On alloys and other crystals with few anions or none in our tests, it missed measured formation enthalpies by 0.05 eV per atom and volumes by 1.5% on average. Its competing phases and elements may have used any of our builds. Put on one zero, their energies agreed within 0.13 meV per atom in nine of ten, but about one magnetic run in fifty ended in another state."}, "notes": ["A learned potential took the relaxation's first steps, and DFT finished it. No distortion of lower symmetry was looked for, except any that an order of spins or orbitals brings, so the crystal may be unstable against one.", "The values with spin–orbit coupling rest on a further run, with no atom moved. All the others leave it out. In our tests on ThN and ThTe, the coupling raised the formation energy by 0.01 eV per atom in our DFT code, but by 0.06 and 0.03 in VASP.", "The hull is built from a list of measured and predicted phases of these elements, in the same method. Most of those were relaxed by a learned potential and then loosely by DFT, which in a few left the potential's cell as it was.", "In our tests the cohesive energies of Th to Cm missed by up to 1 eV per atom.", "The states at the Fermi level are averaged over about 0.1 eV.", "A label such as Th1 counts that element's sites, in the structure's order.", "The formation energy is relative to bcc Li, fcc Th and diamond Si.", "Our list of phases has no other structure of this formula, so none was compared.", "Thorium has no stable isotope, so this crystal is radioactive."], "values": {"formation_energy_eV_per_atom": -0.552, "energy_above_hull_meV_per_atom": 0, "cohesive_energy_eV_per_atom": 4.44, "band_gap_eV": 0.0, "states_at_fermi_level_per_eV_per_atom": 0.36, "unenhanced_sommerfeld_coefficient_mJ_per_K2_per_mol_of_atoms": 0.86, "density_g_per_cm3": 6.43, "volume_Å3_per_atom": 19.64, "magnetic_order": "none", "formation_energy_with_spin_orbit_eV_per_atom": -0.555, "band_gap_with_spin_orbit_eV": 0.0, "states_at_fermi_level_with_spin_orbit_per_eV_per_atom": 0.37, "dimensions_of_bonding": 3, "is_polar": false, "nearest_neighbours_Å": {"Si–Si": 2.43, "Li–Li": 2.51, "Li–Si": 2.62, "Th–Si": 3.09, "Li–Th": 3.11}, "neighbours": {"Li": "1 Li at 2.51 Å, 4 Si (3 at 2.62 and 1 at 2.71 Å) and 5 Th (2 at 3.11, 1 at 3.17 and 2 at 3.54 Å) [2 more Li at 3.32 Å]", "Th1": "6 Si at 3.09 Å, 8 Li at 3.54 Å and 4 Th at 3.86 Å", "Th2": "6 Li (4 at 3.11 and 2 at 3.17 Å), 8 Si (4 at 3.14, 2 at 3.17 and 2 at 3.58 Å) and 3 Th (1 at 3.76 and 2 at 3.86 Å)", "Si1": "1 Si at 2.43 Å, 2 Li at 2.62 Å and 6 Th (2 at 3.09 and 4 at 3.14 Å)", "Si2": "6 Li (4 at 2.62 and 2 at 2.71 Å) and 5 Th (1 at 3.09, 2 at 3.17 and 2 at 3.58 Å)"}, "lowest_mixture_of_other_formulas": [{"formula": "Li8Th7Si10", "space_group": "Cmmm", "share_of_atoms": 0.477, "formation_energy_eV_per_atom": -0.573, "structure_is_by_analogy": true}, {"formula": "LiTh2Si2", "space_group": "P4/mbm", "share_of_atoms": 0.348, "formation_energy_eV_per_atom": -0.634, "structure_is_from": "OQMD"}, {"formula": "Li21Si5", "space_group": "F-43m", "share_of_atoms": 0.175, "formation_energy_eV_per_atom": -0.239, "structure_is_from": "the Materials Project"}], "energy_above_that_mixture_meV_per_atom": -16}, "structure": {"cell": {"a": 4.419, "b": 6.743, "c": 14.498}, "sites": [["Li", "8l", 0, 0.3136, 0.3303], ["Th", "2a", 0, 0, 0], ["Th", "4j", 0.5, 0, 0.3704], ["Si", "4h", 0, 0.1802, 0.5], ["Si", "4i", 0, 0, 0.2132]], "relaxed_in": "r²SCAN", "before_relaxation": {"source": "a calculated one from the Alexandria database", "space_group": "Immm", "cell": {"a": 4.423, "b": 6.718, "c": 14.484}, "sites": [["Li", "8l", 0, 0.3142, 0.331], ["Th", "2a", 0, 0, 0], ["Th", "4j", 0.5, 0, 0.3704], ["Si", "4h", 0, 0.1811, 0.5], ["Si", "4i", 0, 0, 0.2138]]}}, "notes_on_the_results": {"notes": ["The relaxed crystal is itself among the listed phases, one from Alexandria.", "No lower state came from starting with parallel or opposed spins. The first, coarse run had moments, which died in the relaxation."]}, "run_times": {"relaxation_and_ground_state": ["The learned potential PET-MAD, first guess at the structure, which DFT may not use (11 atoms): 18 s on 4 vCPUs (AMD EPYC).", "Our DFT code, r²SCAN single point, 8 runs (11 atoms): from 13 s (160 k-points, light settings) to 65 s (160 k-points, spin-polarised, light settings) on 4 vCPUs (Intel Xeon), summing to 3.9 min.", "Our DFT code, r²SCAN single point, 3 runs (22 atoms, spin-polarised, light settings): from 14 s (80 k-points) to 34 s (120 k-points) on 16 vCPUs (Intel Xeon), summing to 69 s.", "Our DFT code, r²SCAN relaxation, 2 runs (11 atoms, 200 k-points, spin-polarised, 5 steps): 20 to 23 s each on 16 vCPUs (Intel Xeon).", "Our DFT code, r²SCAN single point with band energies (11 atoms, 240 k-points, bands at 171 k-points): 27 s on 16 vCPUs (Intel Xeon).", "Our DFT code, r²SCAN single point with density of states (11 atoms, 135 k-points, 1,080-point k-mesh for the density of states): 10 s on 16 vCPUs (Intel Xeon).", "Our DFT code, r²SCAN+SOC single point with density of states (11 atoms, 135 k-points, 1,080-point k-mesh for the density of states): 29 s on 16 vCPUs (Intel Xeon).", "Together these used 64 vCPU-minutes."]}}